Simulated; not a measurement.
{"formula": "Gd0.75Y1.25Ti2O7", "space_group": "Fd-3m", "property": "random alloy", "of": {"alloy": "(Gd1-xYx)2Ti2O7", "x": 0.625}, "method": {"name": "r²SCAN on a special quasirandom cell of 88 atoms, at 0 K and without the entropy of mixing; the gap is HSE06's without spin–orbit coupling, from that cell's highest filled level to its lowest empty one", "program": "The DFT code, and icet 4.0 for the arrangement"}, "notes": ["The gap is that of one small arrangement, whose outermost levels may lie on a few atoms, so it can differ in a larger cell.", "In our tests two codes' mixing energies differed by up to 1.3 meV per atom, which here would be 0.03 eV in the interaction parameter.", "r²SCAN can choose the wrong magnetic order for an end member, or give one to a crystal that really has none.", "The distances are means over each shared site's 8 nearest atoms."], "caution": "Some of these results are doubtful; see the notes after them.", "values": {"band_gap_eV": 4.47, "mixing_energy_meV_per_atom": 0.1, "interaction_parameter_eV_per_shared_site": 0.002, "formation_energy_eV_per_atom": -3.625, "net_spin_moment_μB_per_atom": 0.0, "mean_sizes_of_spin_moments_in_atomic_spheres_μB": {"Gd": 6.83}, "density_g_per_cm3": 5.59, "volume_Å3_per_atom": 11.8, "volume_above_vegards_law_percent": 0.0, "mean_nearest_neighbour_distances_Å": {"Gd–O": 2.43, "Y–O": 2.41}}, "structure": {"origin_choice": 2, "cell": {"a": 10.126}, "sites": [[{"Gd": 0.375, "Y": 0.625}, "16c", 0, 0, 0], ["Ti", "16d", 0.5, 0.5, 0.5], ["O", "8a", 0.125, 0.125, 0.125], ["O", "48f", 0.4212, 0.125, 0.125]], "relaxed_in": "r²SCAN", "starting_structure": "one between the relaxed Gd2Ti2O7 and Y2Ti2O7, both begun in the structure of Gd2Ti2O7, which is a calculated one from the Materials Project"}, "ground_state": {"method": "r²SCAN", "program": "dft", "energy_above_hull_meV_per_atom": 5}, "notes_on_the_results": {"notes": ["By a learned potential, Gd2Ti2O7 would distort in this structure and gain 2 meV per atom. Its energy and volume leave that out, while the alloy's cell was free to distort, so the mixing energy may be too low, and the departure from Vegard's law may be the distortion's.", "Among measured and predicted phases the hull is of Y2Ti2O7 (P2_1) and Gd2Ti2O7 (Fd-3m), and lies 5 meV per atom below the end members in this structure, from which the mixing energy is taken.", "The cell's spins were started in the antiferromagnetic order that was found for Gd2Ti2O7. No other start was tried, so a lower state may exist, and a real alloy's spins may be disordered. The mixing energy is taken from each end member's own lowest state, which for Y2Ti2O7 has no moments.", "The search for the arrangement kept half of the Y atoms on the sites of each direction of spin, as a random alloy has them on average.", "The structure is the supercell's average, in Gd2Ti2O7's symmetry, and the atoms lie up to 0.05 Å from its sites. A learned potential took the relaxation's first steps, and DFT finished it.", "The formation energy is relative to ferromagnetic hcp Gd, hcp Y (ferromagnetic in r²SCAN, unlike the real metal; the moments lower that metal by about 40 meV per Y atom), ω-Ti (lower in r²SCAN than its usual form) and O₂ molecules.", "The Y₂Ti₂O₇ on the hull lies 9 meV per atom below a measured form, which is in space group Fd-3m (COD 4030878)."], "on_the_method": {"known_error": "In our tests on 35 oxides of early transition metals to which it gave over 4 eV, HSE06's gap was always wider than the measured one, mostly an edge of absorption, by 1.0 eV on average."}}, "run_times": {"this_property": ["r²SCAN single point, 4 runs (22 atoms, 4×4×4 k-mesh, spin-polarised): from 10 s to 14 s (both of those: light settings) on 4 vCPUs (AMD EPYC), summing to 47 s.", "r²SCAN single point, 6 runs (spin-polarised): from 10 s (22 atoms, 6×6×6 k-mesh) to 17 min (88 atoms, 45 k-points) on 16 vCPUs, summing to 19 min.", "r²SCAN relaxation, 2 runs (spin-polarised): 10 s (22 atoms, 4×4×4 k-mesh, 5 steps) and 11 min (88 atoms, 12 k-points, 7 steps) on 16 vCPUs.", "r²SCAN single point with band energies, 4 runs (spin-polarised): from 20 s (22 atoms, 6×6×6 k-mesh, bands at 8 k-points) to 22 min (88 atoms, 45 k-points, bands at 36 k-points) on 16 vCPUs, summing to 33 min.", "The learned potential PET-MAD, first guess at the structure, which DFT may not use (22 atoms): 15 s on 4 vCPUs (Intel Xeon).", "r²SCAN single point, 2 runs (22 atoms): 10 s (4×4×4 k-mesh, spin-polarised) and 12 s (6×6×6 k-mesh) on 4 vCPUs (AMD EPYC).", "r²SCAN relaxation (22 atoms, 4×4×4 k-mesh, 5 steps): 13 s on 4 vCPUs (AMD EPYC).", "r²SCAN single point with band energies, 2 runs (22 atoms, 4×4×4 k-mesh): 8 s (bands at 5 k-points) and 10 s (bands at 20 k-points) on 4 vCPUs (AMD EPYC).", "The learned potential PET-OMat, relaxations of the shaken end members, with the choice of their supercell (88 atoms): 84 s on 4 vCPUs (Intel Xeon).", "icet and the learned potential PET-OMat, search for a special quasirandom structure, and its relaxation to start DFT from, 2 runs (88 atoms): 97 s to 2.2 min each on 4 vCPUs (AMD EPYC).", "HSE06 single point with band energies (88 atoms, 8 k-points, bands at 1 k-point, spin-polarised): 8.1 min on 32 vCPUs (Intel Xeon).", "Together these used 22 vCPU-hours.", "Its runs, timed or not, include those on its pure end members."]}}